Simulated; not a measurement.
{"formula": "Zr2AuGa", "space_group": "P4/mmm", "property": "electric field gradients and quadrupole couplings", "method": {"name": "r²SCAN", "program": "dft", "known_error": "These runs use the DFT code's usual PAW data, as the ground state did."}, "notes": ["The gradients are for atoms at rest. Vzz is the tensor's principal value of largest size. A coupling is the size of eQVzz/h, for the isotope's tabulated quadrupole moment Q (Stone, IAEA, INDC(NDS)-0833, 2021).", "Spin–orbit coupling is left out, which can move the gradients at and beside Au. In our tests it moved some heavy elements' by next to nothing, and Bi's in Bi₂Se₃ by over half.", "The gradients are those of the magnetic state, whose order, uneven filling of the orbitals or slight distortion can give a site a gradient or an asymmetry that the structure's symmetry forbids. Where it makes a site's atoms differ, the largest is given. An NQR line leaves out the hyperfine field of that order, which would split it."], "caution": "Some of these results are doubtful; see the notes after them.", "structure": {"cell": {"a": 4.322, "c": 4.092}, "sites": [["Zr", "2e", 0, 0.5, 0.5], ["Au", "1a", 0, 0, 0], ["Ga", "1c", 0.5, 0.5, 0]], "relaxed_in": "r²SCAN", "starting_structure": "a calculated one from the Alexandria database"}, "values": {"sites": {"Zr": {"Vzz_1e21_V_per_m2": -3.86, "asymmetry": 0.02, "isotope": "91Zr", "quadrupole_coupling_size_MHz": 16.4, "highest_NQR_line_MHz": 4.93}, "Au": {"Vzz_1e21_V_per_m2": -17.0, "asymmetry": 0.0, "Vzz_axis": "along c", "isotope": "197Au", "quadrupole_coupling_size_MHz": 225, "highest_NQR_line_MHz": 112}, "Ga": {"Vzz_1e21_V_per_m2": -8.16, "asymmetry": 0.0, "isotope": "69Ga", "quadrupole_coupling_size_MHz": 33.7, "highest_NQR_line_MHz": 16.9}}}, "ground_state": {"method": "r²SCAN", "program": "dft", "energy_above_hull_meV_per_atom": 122, "magnetic_order": "ferromagnetic", "kind_of_order_is_decided_in_this_method": false}, "notes_on_the_results": {"notes": ["By Löwdin's projections in the DFT code, Au's d orbitals hold 9.49 electrons, and dxy + dx²−y² − (dxz + dyz)/2 − dz² is +0.04, with z along the axis of Vzz. These counts move charge from anions to cations, so they compare only between sites with like neighbours, and to about 0.03 electron. A positive imbalance makes Vzz more positive, but uneven p orbitals, which aren't counted, often outweigh it.", "The gradient at Au is less sure than the known error says. Those of linear gold(I) were 11 to 38% too small, and those of square-planar gold(III) up to 1.9 mm/s off, most of all where the measured one is near zero.", "At Zr and Ga, a coarser mesh of k-points may change the gradient by up to a quarter, or by 0.04 × 10²¹ V/m² where it is small.", "The remaining notes are on the crystal's structure and ground state.", "The magnetic order is undecided, since the lowest states are too close to rank with confidence. DFT often gives a metal weak moments that the real one lacks, so this one's may not be real.", "We don't give the band gap with spin–orbit coupling, which is in doubt."]}, "run_times": {"this_property": ["r²SCAN single point with electric field gradients (4 atoms, 12,996 k-points, spin-polarised): 73 s on 16 vCPUs (Intel Xeon).", "r²SCAN single point with electric field gradients on a coarser k-mesh as a check (4 atoms, 5,096 k-points, spin-polarised): 83 s on 4 vCPUs (Intel Xeon).", "r²SCAN single point (4 atoms, 2,704 k-points, spin-polarised): 2.6 min on 4 vCPUs (Intel Xeon).", "Together these used 36 vCPU-minutes."]}}